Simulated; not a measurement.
{"formula": "GaAlSb2", "space_group": "P-4m2", "property": "a calculation that gave no result", "of": {"calculation": "a search for hops corrected by DFT", "settings": {"ion": "Sb", "by": "interstitial", "charge": 0, "directions": 1}}, "method": {"name": "a search for hops corrected by DFT, for the crystal as relaxed in r²SCAN+rVV10", "program": "UPET 0.3.1, and the DFT code"}, "notes": ["The remaining notes are on the crystal's structure and ground state.", "Without spin–orbit coupling, a narrow gap in r²SCAN+rVV10 of a compound of Sb, Te, Hg or Tl can be too wide as well as too narrow.", "With spin–orbit coupling a gap in r²SCAN+rVV10 is usually too narrow, so it needn't be nearer the real one than the gap without."], "structure": {"cell": {"a": 4.338, "c": 6.129}, "sites": [["Ga", "1a", 0, 0, 0], ["Al", "1c", 0.5, 0.5, 0.5], ["Sb", "2g", 0, 0.5, 0.2487]], "relaxed_in": "r²SCAN+rVV10", "starting_structure": "an ordered model of a disordered alloy, made by putting other elements into a structure from the Materials Project or the Crystallography Open Database and relaxing it with the learned potential PET-OMat"}, "ground_state": {"method": "r²SCAN+rVV10", "program": "dft", "energy_above_hull_meV_per_atom": 4, "magnetic_order": "none"}, "notes_on_the_results": {"notes": ["No barrier is given for interstitial Sb in a neutral cell, since what the learned potential takes for a saddle is, in DFT, lower than the place that it leads from, so the true saddle wasn't found. The search ran in the learned potential PET-MAD, in a supercell of 64 atoms that repeats every 12.3 Å, with the crystal's lattice held. The supercell is neutral, but its interstitial may pass charge to the crystal's bands, and a real one may be charged. As the potential relaxes it, without DFT, the interstitial can rest in several forms. Form A is a pair of Sb atoms 2.77 Å apart that share one Sb site. Form B, which is 0.21 eV higher, is at (0.32, 0.06, 0.13), with 1 Ga at 2.51 Å and 2 Sb at 2.79 Å (1 atom of Ga has moved 1.1 Å). Form C, which is 0.32 eV higher, is a pair of Sb atoms 2.75 Å apart that share one Sb site. Form D, which is 0.45 eV higher, is at (0.50, 0.00, 0.25), with 2 Al at 2.81 Å and 2 Ga at 2.87 Å. In r²SCAN+rVV10, with the potential's correction for the cell's size, form A is the lowest, and form B is 0.36 eV higher. Energies are counted from the interstitial's lowest form, and the potential's values, with the same correction for the cell's size, are in brackets. Those, and the lengths of the hops, come from structures that the potential relaxed and DFT didn't. The interstitial's hops calculated in r²SCAN+rVV10 are one from form A to form B, in which 2 atoms move together, by 1.96 and 1.52 Å, with its saddle at 0.30 eV (0.47); one from form A to form A, in which 3 atoms move together, by 1.57, 1.52 and 1.51 Å, at 0.67 eV (0.54). The potential's own energies, on structures that it relaxed and DFT didn't, give 0.47 eV. Taken as they stand, DFT's give a path along a, or along a like direction in a separate row at 0.36 eV, which includes +0.01 eV for the cell's size, from structures that the potential relaxed and DFT didn't. That figure fails a check, so it may be far off, and doesn't count as a value. As the potential relaxes it, form B has equivalent places 0.5 Å apart, which the search counts as one. No saddle was sought for the step between them, so if the path needs that step, the barrier may be higher. For such a defect a potential can be much farther from DFT than for a simple ion in a salt. In the supercell the potential has 0.47 eV for the saddle that limits its own easiest path, and on the same structures, with no atom moved, a second potential, PET-OMat, has 0.26 eV."]}, "run_times": {"this_calculation": ["The learned potential PET-MAD, relaxations and nudged elastic bands for an interstitial's hops (65 atoms, at least 27 paths, minima and saddles relaxed again with 321 atoms): 41 min on 16 vCPUs (AMD EPYC).", "The learned potential PET-MAD, finite-difference Hessian to precondition DFT's steps, 4 runs (65 atoms): 43 to 48 s each on 4 vCPUs (Intel Xeon), summing to 3.0 min.", "r²SCAN+rVV10 single point, 8 runs (65 atoms, 4 k-points, spin-polarised): 37 to 47 s each on 16 vCPUs, summing to 5.6 min.", "Together these used 13 vCPU-hours."]}}